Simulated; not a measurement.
{"formula": "C14H11CsO4", "space_group": "C2/c", "property": "band gap", "method": {"name": "HSE06, without phonons or spin–orbit coupling, but for the values that name the coupling", "program": "dft"}, "notes": ["Coordinates of k are in the reciprocal axes of the conventional cell."], "values": {"band_gap_eV": 4.77, "gap_type": "direct", "valence_top_at": "zone-boundary point k = (1, 0, 0)", "conduction_bottom_at": "zone-boundary point k = (1, 0, 0)", "least_direct_gap_eV": 4.77, "band_gap_with_spin_orbit_eV": 4.77}, "structure": {"cell": {"a": 28.541, "b": 6.985, "c": 6.719, "beta": 100.69}, "sites": [["Cs", "4e", 0, 0.2264, 0.25], ["H", "4e", 0, 0.666, 0.25], ["H", "8f", 0.1033, 0.4402, 0.5253], ["H", "8f", 0.1448, 0.0414, 1.0088], ["H", "8f", 0.1862, 0.4524, 0.4658], ["H", "8f", 0.2285, 0.0563, 0.9551], ["H", "8f", 0.2494, 0.2608, 0.6848], ["C", "8f", 0.0694, 0.2288, 0.8098], ["C", "8f", 0.1191, 0.2394, 0.7706], ["C", "8f", 0.1308, 0.3554, 0.6179], ["C", "8f", 0.1545, 0.1306, 0.891], ["C", "8f", 0.1775, 0.3623, 0.5853], ["C", "8f", 0.2011, 0.1388, 0.8594], ["C", "8f", 0.2127, 0.2544, 0.7069], ["O", "8f", 0.0392, 0.3474, 0.7065], ["O", "8f", 0.0589, 0.114, 0.9346]], "relaxed_in": "r²SCAN+rVV10", "starting_structure": "a measured one from the Crystallography Open Database"}, "ground_state": {"method": "r²SCAN+rVV10", "program": "dft", "energy_above_hull_meV_per_atom": 146, "band_gap_eV": 4.01, "magnetic_order": "none"}, "notes_on_the_results": {"notes": ["The valence bands are as high at Γ, to within 0.01 eV.", "Spin–orbit coupling doesn't change the gap in r²SCAN on this structure, and so is taken not to change HSE06's."], "on_the_method": {"known_error": "In our tests on crystals other than halides to which it gave 4 to 6 eV, HSE06 missed 14 measured band gaps by 0.4 eV on average, nearly always too narrow, and 28 edges of absorption by as much, either way."}}, "run_times": {"this_property": ["HSE06 single point with band energies (60 atoms, 9 k-points, bands at 6 k-points): 57 s on 16 vCPUs (AMD EPYC).", "r²SCAN single point, 2 runs (60 atoms): 11 s (20 k-points) and 22 s (64 k-points) on 16 vCPUs (AMD EPYC).", "r²SCAN single point with band energies, 3 runs (60 atoms, 20 k-points): from 10 s (bands at 11 k-points) to 22 s (bands at 45 k-points) on 16 vCPUs (AMD EPYC), summing to 46 s.", "r²SCAN+SOC single point with band energies (60 atoms, 20 k-points, with a search for the band edges over many further k-points): 31 s on 16 vCPUs (AMD EPYC).", "Together these used 45 vCPU-minutes.", "Of these, the runs added for a study of the band edges with spin–orbit coupling (methods run: r²SCAN, r²SCAN+SOC) used 29 vCPU-minutes.", "A calculation may also rest on runs that weren't added for it."]}}